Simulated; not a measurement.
{"formula": "C3H4KN7O", "space_group": "P2_1", "property": "surface energy and band edges", "of": {"face": "(1 1 -1)", "terminations": ["K, with O at 0.66 Å beneath it as cut", "H, with CN at 0.34 Å beneath it as cut"]}, "method": {"name": "r²SCAN+rVV10 on a slab", "program": "dft"}, "notes": ["The cut isn't flat, but goes round some atoms.", "The slab's two sides differ, so its energy and stress are their means, and any pair of numbers is in the order of the terminations.", "The slab is bare and stoichiometric. A learned potential (PET-OMat) chose its cut.", "The remaining notes are on the crystal's structure and ground state.", "The gap in r²SCAN+rVV10 is typically 20 to 30% too narrow, by our tests."], "caution": "Some of these results are doubtful; see the notes after them.", "values": {"mean_surface_energy_J_per_m2": null, "ionisation_energy_eV": null, "electron_affinity_eV": null}, "structure": {"cell": {"a": 3.61, "b": 12.369, "c": 7.589, "beta": 94.21}, "sites": [["K", "2a", 0.0134, 0, 0.165], ["C", "2a", 0.2068, 0.7942, 0.8429], ["C", "2a", 0.3597, 0.142, 0.8106], ["C", "2a", 0.3934, 0.7506, 0.0027], ["O", "2a", 0.4762, 0.5459, 0.5735], ["N", "2a", 0.038, 0.3092, 0.4167], ["N", "2a", 0.0788, 0.4017, 0.3354], ["N", "2a", 0.0725, 0.895, 0.8292], ["N", "2a", 0.1398, 0.739, 0.6923], ["N", "2a", 0.3669, 0.2399, 0.738], ["N", "2a", 0.4906, 0.6449, 0.024], ["N", "2a", 0.4778, 0.8116, 0.1445], ["H", "2a", 0.2544, 0.2661, 0.6133], ["H", "2a", 0.2491, 0.0714, 0.7418], ["H", "2a", 0.3308, 0.5062, 0.4805], ["H", "2a", 0.3495, 0.6145, 0.5917]], "relaxed_in": "r²SCAN+rVV10", "starting_structure": "a measured one from the Crystallography Open Database", "slab": {"atoms": 192, "thickness_A": 19.4, "surface_cell": {"a": 8.16, "b": 12.89, "gamma": 96.0}}}, "ground_state": {"method": "r²SCAN+rVV10", "program": "dft", "energy_above_hull_meV_per_atom": 187, "magnetic_order": "none"}, "notes_on_the_results": {"notes": ["As cut, the slab has an electric field inside, from a polar cut or from charge that passes between its sides, and it wasn't relaxed. Another termination of this face needn't have one. Such a field tilts a slab's levels, and makes its energy depend on its thickness. So its figures are unreliable, and none is given as a value.", "The cut breaks 3.8 K–N (2.86 to 3.02 Å) and 1.9 K–O (2.81 Å) bonds per nm², besides 1.0 K–N (3.21 Å) contacts and 1.0 H···N (1.90 Å) hydrogen bonds, for the two new faces together."], "on_the_method": {"known_error": "None applies, since it gives no value."}}, "run_times": {"this_property": ["The learned potential PET-OMat, first guess at the structure, which DFT may not use (32 atoms): 16 s on 4 vCPUs (AMD EPYC).", "The learned potential PET-OMat, screening and relaxations of candidate slabs, 5 runs (at most 128 atoms): from 5.5 min (1 face) to 21 min (13 faces) on 16 vCPUs, summing to 46 min.", "r²SCAN+rVV10 single point, 28 runs: from 10 s (32 atoms, 54 k-points) to 13 min (192 atoms, 35 k-points, cell with vacuum) on 16 vCPUs, summing to 55 min.", "r²SCAN+rVV10 relaxation in a fixed cell, 10 runs (cell with vacuum): from 93 s (64 atoms, 10 k-points, 13 steps) to 7.4 min (192 atoms, 6 k-points, 8 steps) on 16 vCPUs, summing to 32 min.", "r²SCAN+rVV10 single point with band energies, 5 runs (cell with vacuum): from 46 s (96 atoms, 12 k-points, bands at 21 k-points) to 5.8 min (192 atoms, 6 k-points, bands at 14 k-points) on 16 vCPUs (Intel Xeon), summing to 17 min.", "r²SCAN+rVV10 single point with band energies, 2 runs (32 atoms, bands at 1 k-point): 26 s (20 k-points) and 29 s (24 k-points) on 4 vCPUs (Intel Xeon).", "HSE06 single point with band energies (32 atoms, 20 k-points, bands at 2 k-points): 34 s on 16 vCPUs (AMD EPYC).", "HSE06 single point, 5 runs (cell with vacuum): from 59 s (64 atoms, 4 k-points) to 2.3 min (128 atoms, 2 k-points) on 16 vCPUs, summing to 8.2 min.", "Together these used 42 vCPU-hours.", "These runs were for 9 cuts of its faces together."]}}